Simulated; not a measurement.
{"formula": "Cu2Al2TeS3", "space_group": "C2", "property": "point defect", "of": {"defect": "S on Te's site"}, "method": {"name": "r²SCAN supercell at one k-point, searched from several starting structures in PBEsol, corrected for its size, and set against HSE06's band edges", "program": "VASP 6.6.1, with our DFT code for the band edges and the permittivity, and pydefect 0.10.1 for the correction"}, "notes": ["Charges from +2 to −2 were calculated, in a supercell of 48 atoms whose images lie 10.2 Å apart. There, at one mean-value k-point, away from Γ, VASP relaxed 17 defect structures with PBEsol, and then, with r²SCAN, the best at each charge that the defect held. A relaxation stops, often at its first step in the second functional, once it is predicted to gain under 4 meV more in the first or 8 meV in the second, and that gain is counted. One that runs out of steps may have up to 50 meV left. The size correction (after Kumagai and Oba) uses a static permittivity of 8.5 to 9.1 by axis.", "An electron that might trap itself beside it wasn't sought. Only the nearest neighbours are listed, so longer bonds may be left out.", "The remaining notes are on the crystal's structure and ground state.", "r²SCAN puts Cu's and Ag's filled d levels too high, so such a compound's gap is typically 0.6 to 1.1 eV too narrow, and can close."], "caution": "Some of these results are doubtful; see the notes after them.", "values": {"host_band_gap_eV": 2.38, "stable_charges": [0], "transition_levels": [], "formation_energy_with_fermi_level_at_valence_band_top_eV": {"0": -0.15, "-1": 2.6, "-2": 4.83}, "formation_energy_with_fermi_level_in_mid_gap_eV": -0.15, "growth_for_these_energies": {"favours_the_defect": "most", "chemical_potentials_from_elements_at_0_K_eV": {"S": -1.09, "Te": 0.0}, "in_equilibrium_with": ["the phases into which the crystal would decompose, in its place", "solid CuAlS₂ from the Materials Project", "solid CuAlTe₂ from the Materials Project"]}}, "structure": {"cell": {"a": 12.073, "b": 5.477, "c": 5.485, "beta": 116.09}, "sites": [["Cu", "4c", 0.1373, 0, 0.8612], ["Al", "4c", 0.1321, 0.5441, 0.4006], ["Te", "2a", 0, 0.2658, 0], ["S", "2b", 0, 0.7727, 0.5], ["S", "4c", 0.25, 0.2785, 0.7402]], "relaxed_in": "r²SCAN", "starting_structure": "a calculated one from the Open Quantum Materials Database"}, "ground_state": {"method": "r²SCAN", "program": "our DFT code", "energy_above_hull_meV_per_atom": 46, "magnetic_order": "none"}, "notes_on_the_results": {"notes": ["Its formation energy is below zero at every Fermi level, so either the crystal takes up this defect in bulk, or a competing phase that would limit it isn't listed.", "Aligned by the mean electrostatic potential, HSE06's valence-band top lies 0.73 eV below r²SCAN's, and its conduction-band bottom 0.03 eV above r²SCAN's, whose gap is 1.63 eV with the supercell's settings. These values leave out spin–orbit coupling, which hardly changes the ground state's gap. Unless it is said below, a deep level stays put while those edges move, so its depth changes by that edge's shift.", "The defect is neutral at every Fermi level, with no level in the gap. No negative state was found to be stable in the gap (though the crossing (0/−2) lies only 0.11 eV inside the conduction band).", "At a charge of 0, it has 2 Al at 2.30 Å and 2 Cu at 2.34 Å, where Te had 2 Cu at 2.56 Å and 2 Al at 2.57 Å.", "At a charge of −2 it or the atoms near it can rearrange, but the best such structure that was found misses being stable by 0.22 eV where it comes nearest: it has 2 Al at 2.24 to 2.34 Å and 2 Cu at 2.31 Å, where Te had 2 Cu at 2.56 Å and 2 Al at 2.57 Å, and one Cu atom has moved 1.2 Å off its site.", "These energies put the crystal 46 meV per atom above its competing phases of other formulas, so it is taken as level with them, which narrows the chemical potentials' range or fixes them."], "on_the_method": {"known_error": "This sort of defect wasn't checked systematically, but donors' levels deeper than 0.1 eV were 0.4 eV from measured ones on average, and anion vacancies' 0.6 eV; formation energies were 0.5 eV off for Schottky and Frenkel pairs, nearly all in halides, and a like calculation of neutral oxygen vacancies was 0.8 eV off."}}, "run_times": {"this_property": ["Our DFT code, r²SCAN single point (8 atoms, 60 k-points): 9 s on 4 vCPUs (AMD EPYC).", "Our DFT code, HSE06 single point with band energies (8 atoms, 60 k-points, bands at 4 k-points): 75 s on 16 vCPUs (AMD EPYC).", "Our DFT code, r²SCAN single point with band energies (8 atoms, 128 k-points, bands at 4 k-points): 7 s on 4 vCPUs (AMD EPYC).", "Our DFT code, r²SCAN DFPT Γ-point phonons, permittivity and Born charges with their ground state (8 atoms, 96 k-points, further k-points of its own for the field's response): 49 s on 16 vCPUs (AMD EPYC).", "pydefect, finite-size charge corrections, 15 runs: 2 s each on 4 vCPUs (AMD EPYC), summing to 30 s.", "Its runs, timed or not, include those on the perfect crystal, and any on an element, but not those behind its hull of competing phases."]}}